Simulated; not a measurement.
{"formula": "Ni2Sc2O7", "space_group": "Fd-3m", "property": "point defect", "of": {"defect": "interstitial O"}, "method": {"name": "r²SCAN supercell at one k-point, searched from several starting structures in PBEsol, corrected for its size, and set against HSE06's band edges", "program": "VASP 6.6.1, with our DFT code for the band edges and the permittivity, and pydefect 0.10.1 for the correction"}, "notes": ["Each charge's spin was chosen at a k-point that splits degenerate levels, and in PBEsol unless another came close there, so a higher one may be the true one. Only its likeliest places were calculated, so a lower one may have been missed. Only the nearest neighbours are listed, so longer bonds may be left out. The host's Ni may turn high-spin beside a defect, which wasn't sought, so lower states may have been missed."], "caution": "Some of these results are doubtful; see the notes after them.", "structure": {"origin_choice": 2, "cell": {"a": 9.449}, "sites": [["Ni", "16c", 0, 0, 0], ["Sc", "16d", 0.5, 0.5, 0.5], ["O", "8b", 0.375, 0.375, 0.375], ["O", "48f", 0.335, 0.125, 0.125]], "relaxed_in": "r²SCAN", "starting_structure": "a guess, made by putting other elements into another crystal's structure, and relaxing or resizing it with learned potentials"}, "values": {"stable_charges": null, "transition_levels": null, "formation_energy_with_fermi_level_at_valence_band_top_eV": null, "formation_energy_with_fermi_level_in_mid_gap_eV": null}, "ground_state": {"method": "r²SCAN", "program": "our DFT code", "energy_above_hull_meV_per_atom": 0, "magnetic_order": "none"}, "notes_on_the_results": {"notes": ["Charges from +2 to −2 were calculated, in a supercell of 88 atoms whose images lie 9.4 Å apart. There, at one mean-value k-point, away from Γ, VASP relaxed 18 defect structures with PBEsol, and then, with r²SCAN, the best at each charge that the defect held. A relaxation stops, often at its first step in the second functional, once it is predicted to gain under 4 meV more in the first or 8 meV in the second, and that gain is counted. One that runs out of steps may have up to 50 meV left. The size correction (after Kumagai and Oba) uses a static permittivity of 22.", "The band edges are HSE06's, by our DFT code, 2.0 eV apart. Aligned by the mean electrostatic potential, HSE06's valence-band top lies 0.70 eV below r²SCAN's, and its conduction-band bottom 0.39 eV above r²SCAN's, whose gap is 0.91 eV with the supercell's settings. Unless it is said below, a deep level stays put while those edges move, so its depth changes by that edge's shift.", "The defect's levels aren't settled, since at a charge of −2 a run didn't finish or didn't settle.", "The study goes on without counting those runs of the defect, so none of the numbers below is settled. That leaves no calculated state at a charge of −2, though one there may be stable. It may lie far lower, so any formation energy below may be far too high, and any charge beyond those that were calculated is a guess. As the Fermi level rises through the gap, the defect's charge goes from +2 to +1, then 0. (+2/+1) lies 0.53 eV above the valence-band top and 1.48 eV below the conduction-band bottom. (+1/0) lies 0.86 eV above the valence-band top and 1.15 eV below the conduction-band bottom.", "At a charge of 0, it has 1 O at 1.36 Å. At a charge of +1, with one unpaired electron and 52% of the atoms' spin on two O, it has 1 O at 1.30 Å. At a charge of +2, with two unpaired electrons and 68% of the atoms' spin on four O, it has 1 O at 1.34 Å.", "Formation energy, not settled: 3.03 eV with the Fermi level in mid-gap (1.65 eV at the valence-band top and 3.03 eV at the conduction-band bottom), with a chemical potential, counted from the element at 0 K, of −0.34 eV for O, in equilibrium with solid Sc₂O₃ from the Materials Project and solid Ni₃O₄ (structure by analogy). By these energies the crystal can't form from O₂ at 1000 K and 1 bar (−1.10 eV for O), so the growth that needs the least of that gas is taken, whether or not it is the best.", "At a charge of +1 the defect can capture an electron from the conduction-band bottom, which frees 1.15 eV. Its luminescence isn't settled, since its levels aren't, so these numbers are only for information. The atoms then move, by 1.7 amu^½ Å in mass-weighted distance, and give 0.40 eV to phonons, so the emission peaks at 0.75 eV. Of that relaxation, 0.08 eV is the correction for the cell's size, mostly for the ions' polarisation beyond it. The motion and its forces are only those within the cell. By the forces that set off that motion, the phonons' mean energy is 86 meV, and so the Huang–Rhys factor is 4.6. That makes the band 0.44 eV wide at half its height in the cold, and 0.45 eV at 300 K. The two states' parabolas cross 0.35 eV up, which is the classical barrier to capture without light. Any error in HSE06's gap passes into these energies.", "The remaining notes are on the crystal's structure and ground state.", "At its size, the gap in r²SCAN is typically 20 to 40% too narrow, by our tests, and can be under half the real one."], "on_the_method": {"known_error": "This sort of defect wasn't checked systematically, but donors' levels deeper than 0.1 eV were 0.4 eV from measured ones on average, and anion vacancies' 0.6 eV; formation energies were 0.5 eV off for Schottky and Frenkel pairs, nearly all in halides, and a like calculation of neutral oxygen vacancies was 0.8 eV off."}}, "run_times": {"this_property": ["Our DFT code, r²SCAN single point (22 atoms, 4×4×4 k-mesh): 8 s on 4 vCPUs (Intel Xeon).", "Our DFT code, HSE06 single point (22 atoms, 4×4×4 k-mesh): 49 s on 16 vCPUs (Intel Xeon).", "Our DFT code, r²SCAN single point with band energies (22 atoms, 5×5×5 k-mesh, bands at 4 k-points): 10 s on 4 vCPUs (Intel Xeon).", "Our DFT code, r²SCAN DFPT Γ-point phonons, permittivity and Born charges with their ground state (22 atoms, 5×5×5 k-mesh, further k-points of its own for the field's response): 97 s on 16 vCPUs (Intel Xeon).", "pydefect, finite-size charge corrections, 17 runs: 2 to 3 s each on 4 vCPUs, summing to 39 s.", "Its runs, timed or not, include those on the perfect crystal, and any on an element, but not those behind its hull of competing phases."]}}